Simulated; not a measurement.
{"formula": "In2Ge2O7", "space_group": "Fd-3m", "property": "refractive index and optical absorption", "method": {"name": "r²SCAN by independent particles, moved to HSE06's gap, without excitons, local fields, phonons or spin–orbit coupling", "program": "dft", "known_error": "In our tests on 54 crystals with direct gaps over 1.2 eV, it missed the refractive index measured below the gap by 3% on average, while Abbe numbers were about a quarter too high, and absorption near the edge was often only half the measured."}, "notes": ["The onsets share the error of HSE06's gap. In our tests on 31 oxides and halides of Zn, Cd, Ga, In, Ge, Sn or Sb, HSE06's gap was nearly always narrower than the measured one, by 0.55 eV on average.", "The remaining notes are on the crystal's structure and ground state.", "The gap of an oxide of Zn, Cd, In or tetravalent Sn in r²SCAN is often half the real one."], "values": {"refractive_index_at_long_wavelengths": 1.99, "electronic_permittivity": 3.94, "refractive_index_at_589_nm": 2.02, "abbe_number": 34, "onset_of_direct_absorption_at_1_per_μm_eV": 3.99, "onset_above_band_gap_eV": 0.91, "onset_of_direct_absorption_at_10_per_μm_eV": 4.68, "direct_absorption_at_589_nm_per_μm": 0, "efficiency_of_an_ideal_solar_cell_0.5_μm_thick_by_direct_absorption_percent": 0.0}, "structure": {"origin_choice": 2, "cell": {"a": 9.738}, "sites": [["In", "16c", 0, 0, 0], ["Ge", "16d", 0.5, 0.5, 0.5], ["O", "8a", 0.125, 0.125, 0.125], ["O", "48f", 0.4214, 0.125, 0.125]], "relaxed_in": "r²SCAN", "starting_structure": "a calculated one from the Materials Project"}, "ground_state": {"method": "r²SCAN", "program": "dft", "energy_above_hull_meV_per_atom": 0, "magnetic_order": "none"}, "notes_on_the_results": {"notes": ["Every transition is moved up by 0.98 eV, which makes the least direct gap 3.12 eV, as in HSE06. The band gap in HSE06 is 3.09 eV, and without phonons nothing is absorbed between the two.", "The transition across r²SCAN's least direct gap, at Γ, is forbidden or nearly so: its Kane energy 2|p|²/m is under 0.01 eV. The first transition at that point whose mean Kane energy is 1 eV or more lies 0.89 eV higher.", "Direct absorption that is under 1 per μm, but can still matter in a thick piece, begins at the least direct gap of 3.12 eV.", "Up to 10 eV, the mean ε₂, smoothed, has peaks of 2.9 at 7.7 eV, 3.6 at 8.6 eV and 4.3 at 9.5 eV.", "Sunlight (AM1.5G) offers 1.4 mA/cm² above the band gap of 3.09 eV, of which a film 500 nm thick on a mirror, with no reflection at its front, absorbs 0.0. With only the radiative loss of a perfect absorber with that gap, a film's efficiency would be 0.0%."]}, "run_times": {"this_property": ["HSE06 single point with band energies (22 atoms, 4×4×4 k-mesh, bands at 1 k-point): 41 s on 16 vCPUs (AMD EPYC).", "r²SCAN single point with independent-particle optics, 2 runs (22 atoms, 4×4×4 k-mesh): 9 s (1 k-point for the optics, 30 empty bands) and 2.8 min (56 empty bands) on 4 vCPUs (AMD EPYC).", "Together these used 23 vCPU-minutes."]}}